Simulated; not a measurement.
{"formula": "RbCoPuS3", "space_group": "Cmcm", "property": "relaxed structure and formation energy", "method": {"name": "r²SCAN", "program": "dft", "known_error": "On compounds of Pa to Cm in our tests, with or without rVV10, it missed over 50 measured formation enthalpies by 0.07 to 0.08 eV per atom and 147 volumes by 2.2% on average."}, "notes": ["A learned potential took the relaxation's first steps, and DFT finished it. No distortion of lower symmetry was looked for, except any that an order of spins or orbitals brings, so the crystal may be unstable against one.", "The values with spin–orbit coupling rest on a further run, with no atom moved and the spins started along c. All the others leave it out. With Pa to Cm we haven't tested the coupling's effect on the formation energy against measurement, and it can differ much between functionals and between programs.", "The hull is built from a list of measured and predicted phases of these elements, in the same method. Most of those were relaxed by a learned potential and then loosely by DFT, which in a few left the potential's cell as it was.", "In our tests the cohesive energies of 22 transition metals missed by 0.4 eV per atom on average, and a compound carries its elements' errors in proportion.", "In our tests the cohesive energies of Th to Cm missed by up to 1 eV per atom.", "The density takes Pu's mass number as 244.", "A label such as S1 counts that element's sites, in the structure's order.", "Our list of phases has no other structure of this formula, so none was compared.", "A partly filled 5f shell has several states in r²SCAN, and a calculation can end in one that is up to 0.1 eV per atom above the lowest, with another gap and another ranking of the magnetic orders.", "The moments on plutonium are the spins alone, without the orbital moment, which opposes the spin and is usually as large or larger. The real moments on plutonium, and their order, may be quite different, or they may vanish. With five 5f electrons plutonium's real moment is about 1 μB at most, and with six it is zero, so a larger spin here doesn't mean a larger real moment.", "Plutonium has no stable isotope, so this crystal is radioactive.", "r²SCAN can give a metal moments that are too large, or that the real one lacks, and can choose the wrong order."], "caution": "Some of these results are doubtful; see the notes after them.", "structure": {"cell": {"a": 3.989, "b": 14.67, "c": 10.405}, "sites": [["Rb", "4c", 0, 0.2636, 0.25], ["Co", "4c", 0, 0.5379, 0.25], ["Pu", "4a", 0, 0, 0], ["S", "4c", 0, 0.9463, 0.25], ["S", "8f", 0, 0.3807, 0.5654]], "relaxed_in": "r²SCAN", "before_relaxation": {"source": "a calculated one from the Alexandria database", "space_group": "Cmcm", "cell": {"a": 3.935, "b": 14.7, "c": 10.366}, "sites": [["Rb", "4c", 0, 0.2604, 0.25], ["Co", "4c", 0, 0.5326, 0.25], ["Pu", "4a", 0, 0, 0], ["S", "4c", 0, 0.9483, 0.25], ["S", "8f", 0, 0.3843, 0.5675]]}}, "values": {"formation_energy_eV_per_atom": -1.494, "energy_above_hull_meV_per_atom": 0, "cohesive_energy_eV_per_atom": 4.42, "band_gap_eV": 0.0, "states_at_fermi_level_per_eV_per_atom": 0.14, "unenhanced_sommerfeld_coefficient_mJ_per_K2_per_mol_of_atoms": 0.34, "density_g_per_cm3": 5.29, "volume_Å3_per_atom": 25.37, "magnetic_order": "antiferromagnetic", "kind_of_order_is_decided_in_this_method": false, "net_moment_μB_per_formula_unit": 0.0, "formation_energy_with_spin_orbit_eV_per_atom": -1.497, "band_gap_with_spin_orbit_eV": 0.0, "states_at_fermi_level_with_spin_orbit_per_eV_per_atom": 0.17, "dimensions_of_bonding": 3, "is_polar": false, "nearest_neighbours_Å": {"Co–S": 2.26, "Pu–S": 2.72, "Rb–S": 3.34}, "neighbours": {"Rb": "8 S (2 at 3.34, 4 at 3.49 and 2 at 3.70 Å)", "Co": "4 S (2 at 2.26 and 2 at 2.41 Å) [CoS₄ tetrahedron, angles 107 to 116°]", "Pu": "6 S (2 at 2.72 and 4 at 2.74 Å) [PuS₆ octahedron, angles 87 to 93°]", "S1": "2 Co at 2.41 Å (112° apart), 2 Pu at 2.72 Å and 2 Rb at 3.34 Å", "S2": "1 Co at 2.26 Å, 2 Pu at 2.74 Å and 3 Rb (2 at 3.49 and 1 at 3.70 Å)"}, "shortest_distances_of_other_pairs_Å": {"Co–Pu": 3.32, "Rb–Co": 3.86, "Rb–Rb": 3.99, "Co–Co": 3.99, "Pu–Pu": 3.99}, "lowest_mixture_of_other_formulas": [{"formula": "RbPuS2", "space_group": "R-3m", "share_of_atoms": 0.667, "formation_energy_eV_per_atom": -1.969, "structure_is_by_analogy": true}, {"formula": "CoS", "space_group": "F-43m", "share_of_atoms": 0.333, "formation_energy_eV_per_atom": -0.51, "structure_is_from": "our own calculations"}], "energy_above_that_mixture_meV_per_atom": -11}, "notes_on_the_results": {"notes": ["The states at the Fermi level are averaged over about 0.1 eV. Its bands overlap so little that this average may be what gives it most of them, so they and the Sommerfeld coefficient are only rough.", "Through its 4 S, Co shares edges with 4 Pu, and corners with 2 Co (Co–S–Co 112°). Through its 6 S, Pu shares edges with 4 Co and 2 Pu, and corners with 2 Pu (Pu–S–Pu 146°). That count leaves out Rb.", "The formation energy is relative to bcc Rb, ferromagnetic fcc Co (lower in r²SCAN than its usual form), distorted δ-Pu (not its usual form, antiferromagnetic in r²SCAN, unlike the real metal) and orthorhombic S₈.", "The magnetic order is undecided, since the lowest states are too close to rank with confidence.", "Any gap is under 0.05 eV, as the valence and conduction bands touch or nearly do. They are at most 0.01 eV apart. r²SCAN puts the filled 5f levels of plutonium too high and the empty ones too low, which can close a gap.", "With spin–orbit coupling any gap is at most 0.02 eV.", "Its bands, in r²SCAN, touch or overlap only slightly, and that functional can close a real gap."]}, "run_times": {"relaxation_and_ground_state": ["The learned potential PET-OMat, first guess at the structure, which DFT may not use (12 atoms): 12 s on 4 vCPUs (Intel Xeon).", "r²SCAN single point, 4 runs (12 atoms, spin-polarised): from 89 s (48 k-points) to 7.0 min (120 k-points, light settings) on 4 vCPUs (Intel Xeon), summing to 14 min.", "r²SCAN single point, 13 runs (spin-polarised): from 18 s (24 atoms, 60 k-points, light settings) to 13 min (24 atoms, 144 k-points) on 16 vCPUs, summing to 45 min.", "r²SCAN relaxation, 5 runs (spin-polarised): from 87 s (12 atoms, 144 k-points, 5 steps) to 12 min (24 atoms, 72 k-points, 7 steps) on 16 vCPUs, summing to 32 min.", "r²SCAN relaxation (24 atoms, 144 k-points, spin-polarised, 2 steps): 23 min on 32 vCPUs (Intel Xeon).", "r²SCAN relaxation, with its SCF unconverged, 4 runs (spin-polarised): from 77 s (12 atoms, 144 k-points) to 7.9 min (24 atoms, 144 k-points) on 16 vCPUs (Intel Xeon), summing to 16 min.", "r²SCAN single point with band energies (24 atoms, 144 k-points, bands at 110 k-points, spin-polarised): 10 min on 16 vCPUs (Intel Xeon).", "r²SCAN single point with band energies, 4 runs (24 atoms, 144 k-points, spin-polarised): from 7.7 min (bands at 9 k-points) to 20 min (bands at 10 k-points) on 32 vCPUs, summing to 57 min.", "r²SCAN single point with band energies, with its SCF unconverged, 8 runs (24 atoms, 144 k-points, spin-polarised): from 4.4 min (bands at 110 k-points) to 18 min (bands at 10 k-points) on 16 vCPUs, summing to 87 min.", "r²SCAN single point with density of states (24 atoms, 32 k-points, 256-point k-mesh for the density of states, spin-polarised): 3.5 min on 16 vCPUs (Intel Xeon).", "r²SCAN+SOC single point with density of states (24 atoms, 32 k-points, 256-point k-mesh for the density of states): 25 min on 16 vCPUs (Intel Xeon).", "r²SCAN+SOC single point with band energies (24 atoms, 32 k-points, bands at 16 k-points): 23 min on 16 vCPUs (Intel Xeon).", "Together these used 108 vCPU-hours."]}}